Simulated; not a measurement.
{"material": "amorphous Nb₀.₆Y₀.₄O₁.₈N₀.₂ on 4H-SiC", "family": "amorphous insulators on GaN and silicon carbide", "design": {"channel": "4H-SiC", "host": "Nb", "guest": "Y", "share": 0.4, "nitrogen": 0.1}, "what": "one periodic stack of amorphous Nb₀.₆Y₀.₄O₁.₈N₀.₂ and 4H-SiC(0001), with two interfaces", "formula": "Nb19Y13C120H24N8O67Si120", "method": "Quenched from the melt with the learned potential PET-MAD, and partly relaxed in r²SCAN with the channel's inner planes held. The barriers use this stack's line-up, HSE06 edges for the channel, and dielectric-dependent PBE0 edges for the vibrating glass. The channel is two mirrored halves, whose backs are capped with hydrogen and face each other across a gap.", "check_against_measurements": {"summary": "Barriers for holes were compared with 18 photoemission values from three groups, mostly of simple oxides on GaN. A change of insulator within one group's values was 0.63 eV off, against 1.03 eV for predicting no change, but among the metal oxides alone it was hardly better than predicting no change. Barriers for electrons failed the same check (1.6 eV off, no better than no change), and oxynitrides, the interface's own dipole and the other properties are unchecked.", "properties": {"barrier for holes": {"bar": "missed, with an error in a change of 0.63 eV, where 0.5 was allowed and predicting no change gives 1.03", "least_change_taken_as_resolved": "0.65 eV"}}, "failed": {"barrier for electrons": "an error in a change of 1.63 eV, against a bar of 0.50 and 1.60 for predicting no change"}}, "known_limit": "Against 12 measured cases on GaN and SiC, ten of this method's conduction edges were within about 0.8 eV, as often high as low. MgO's was about 3 eV too low, and that of an oxide of Al and Ti 1.5 eV too high. So a change in the barrier for electrons between insulators was no better than predicting none.", "caveats": ["By our own rule, a cell is partly crystallised if its cations' strongest Bragg peak is over half a perfect crystal's. Glassy ones have 0.15 to 0.4 of it, and some lie between.", "The hybrid's gaps of these glasses can miss those of real films by about 2 eV either way. Silica's is 9.9 eV against a measured 8.9 (Afanas'ev and Stesmans, 2000), and MgO's barriers on GaN are 2.3 eV for holes and 0.1 for electrons, against a measured 1.2 and 2.8 (Supardan and colleagues, 2019)."], "quench_ps": 13.8, "partly_crystallised": false, "strongest_bragg_peak_of_the_cations": 0.284, "barriers_ev": {"electrons": -0.813, "holes": 2.294}, "r2scan_gap_at_one_k_point_ev": 1.701, "largest_force_left_ev_angstrom": 0.106, "structure_from_learned_potential": {"lattice_angstrom": [[9.228, 5.328, 0.0], [-9.228, 5.328, 0.0], [0.0, 0.0, 46.778]], "sites_fractional": [["Si", 0.9968, 0.4958, 0.5862], ["Si", 0.1634, 0.8327, 0.5845], ["Si", 0.0021, 0.0029, 0.5869], ["Si", 0.1722, 0.3372, 0.5864], ["Si", 0.336, 0.6749, 0.5877], ["Si", 0.3301, 0.1627, 0.5858], ["Si", 0.4997, 0.5014, 0.5848], ["Si", 0.666, 0.8356, 0.5865], ["Si", 0.5031, 0.0033, 0.5831], ["Si", 0.6648, 0.3335, 0.5841], ["Si", 0.8335, 0.6675, 0.5866], ["Si", 0.8351, 0.1701, 0.5866], ["C", 0.1656, 0.6654, 0.5734], ["C", 0.3326, 0.9989, 0.5717], ["C", 0.1672, 0.1679, 0.5724], ["C", 0.3353, 0.507, 0.5731], ["C", 0.5005, 0.8345, 0.572], ["C", 0.4965, 0.3319, 0.5724], ["C", 0.6675, 0.6682, 0.5728], ["C", 0.8346, 0.0019, 0.5735], ["C", 0.6692, 0.1694, 0.5712], ["C", 0.8331, 0.5011, 0.5723], ["C", 0.9981, 0.8351, 0.5722], ["C", 0.0029, 0.3341, 0.5726], ["Si", 0.1667, 0.666, 0.5325], ["Si", 0.3329, 0.9999, 0.5316], ["Si", 0.1663, 0.1666, 0.5322], ["Si", 0.3334, 0.5018, 0.5324], ["Si", 0.4998, 0.8328, 0.5319], ["Si", 0.4989, 0.3328, 0.532], ["Si", 0.6671, 0.6672, 0.5323], ["Si", 0.8338, 0.0005, 0.5327], ["Si", 0.6677, 0.1672, 0.5315], ["Si", 0.8335, 0.5005, 0.5321], ["Si", 0.9992, 0.8337, 0.5321], ["Si", 0.0004, 0.3333, 0.5324], ["C", 0.1667, 0.5, 0.5187], ["C", 0.3333, 0.8333, 0.5187], ["C", 0.1667, 1.0, 0.5187], ["C", 0.3333, 0.3333, 0.5187], ["C", 0.5, 0.6667, 0.5187], ["C", 0.5, 0.1667, 0.5187], ["C", 0.6667, 0.5, 0.5187], ["C", 0.8333, 0.8333, 0.5187], ["C", 0.6667, 1.0, 0.5187], ["C", 0.8333, 0.3333, 0.5187], ["C", 0.0, 0.6667, 0.5187], ["C", 0.0, 0.1667, 0.5187], ["Si", 0.1667, 0.5, 0.4782], ["Si", 0.3333, 0.8333, 0.4782], ["Si", 0.1667, 1.0, 0.4782], ["Si", 0.3333, 0.3333, 0.4782], ["Si", 0.5, 0.6667, 0.4782], ["Si", 0.5, 0.1667, 0.4782], ["Si", 0.6667, 0.5, 0.4782], ["Si", 0.8333, 0.8333, 0.4782], ["Si", 0.6667, 1.0, 0.4782], ["Si", 0.8333, 0.3333, 0.4782], ["Si", 0.0, 0.6667, 0.4782], ["Si", 0.0, 0.1667, 0.4782], ["C", 0.1667, 0.6667, 0.4647], ["C", 0.3333, 0.0, 0.4647], ["C", 0.1667, 0.1667, 0.4647], ["C", 0.3333, 0.5, 0.4647], ["C", 0.5, 0.8333, 0.4647], ["C", 0.5, 0.3333, 0.4647], ["C", 0.6667, 0.6667, 0.4647], ["C", 0.8333, 0.0, 0.4647], ["C", 0.6667, 0.1667, 0.4647], ["C", 0.8333, 0.5, 0.4647], ["C", 0.0, 0.8333, 0.4647], ["C", 0.0, 0.3333, 0.4647], ["Si", 0.1667, 0.6667, 0.4243], ["Si", 0.3333, 0.0, 0.4243], ["Si", 0.1667, 0.1667, 0.4243], ["Si", 0.3333, 0.5, 0.4243], ["Si", 0.5, 0.8333, 0.4243], ["Si", 0.5, 0.3333, 0.4243], ["Si", 0.6667, 0.6667, 0.4243], ["Si", 0.8333, 0.0, 0.4243], ["Si", 0.6667, 0.1667, 0.4243], ["Si", 0.8333, 0.5, 0.4243], ["Si", 0.0, 0.8333, 0.4243], ["Si", 0.0, 0.3333, 0.4243], ["C", 1.0, 0.5, 0.411], ["C", 0.1667, 0.8333, 0.411], ["C", 0.0, 0.0, 0.411], ["C", 0.1667, 0.3333, 0.411], ["C", 0.3333, 0.6667, 0.411], ["C", 0.3333, 0.1667, 0.411], ["C", 0.5, 0.5, 0.411], ["C", 0.6667, 0.8333, 0.411], ["C", 0.5, 1.0, 0.411], ["C", 0.6667, 0.3333, 0.411], ["C", 0.8333, 0.6667, 0.411], ["C", 0.8333, 0.1667, 0.411], ["Si", 1.0, 0.5, 0.3705], ["Si", 0.1667, 0.8333, 0.3705], ["Si", 0.0, 0.0, 0.3705], ["Si", 0.1667, 0.3333, 0.3705], ["Si", 0.3333, 0.6667, 0.3705], ["Si", 0.3333, 0.1667, 0.3705], ["Si", 0.5, 0.5, 0.3705], ["Si", 0.6667, 0.8333, 0.3705], ["Si", 0.5, 1.0, 0.3705], ["Si", 0.6667, 0.3333, 0.3705], ["Si", 0.8333, 0.6667, 0.3705], ["Si", 0.8333, 0.1667, 0.3705], ["C", 0.1667, 0.6667, 0.3571], ["C", 0.3333, 0.0, 0.3571], ["C", 0.1667, 0.1667, 0.3571], ["C", 0.3333, 0.5, 0.3571], ["C", 0.5, 0.8333, 0.3571], ["C", 0.5, 0.3333, 0.3571], ["C", 0.6667, 0.6667, 0.3571], ["C", 0.8333, 0.0, 0.3571], ["C", 0.6667, 0.1667, 0.3571], ["C", 0.8333, 0.5, 0.3571], ["C", 0.0, 0.8333, 0.3571], ["C", 0.0, 0.3333, 0.3571], ["H", 0.1667, 0.6667, 0.3342], ["H", 0.3333, 0.0, 0.3342], ["H", 0.1667, 0.1667, 0.3342], ["H", 0.3333, 0.5, 0.3342], ["H", 0.5, 0.8333, 0.3342], ["H", 0.5, 0.3333, 0.3342], ["H", 0.6667, 0.6667, 0.3342], ["H", 0.8333, 0.0, 0.3342], ["H", 0.6667, 0.1667, 0.3342], ["H", 0.8333, 0.5, 0.3342], ["H", 0.0, 0.8333, 0.3342], ["H", 0.0, 0.3333, 0.3342], ["Si", 1.0, 0.5042, 0.9993], ["Si", 0.1688, 0.8389, 0.9995], ["Si", 0.9958, 0.0009, 0.9999], ["Si", 0.1671, 0.331, 0.9984], ["Si", 0.3324, 0.6711, 0.0003], ["Si", 0.3328, 0.1679, 0.9982], ["Si", 0.4982, 0.4995, 0.9994], ["Si", 0.6634, 0.8313, 0.0004], ["Si", 0.502, 0.0046, 0.0024], ["Si", 0.6666, 0.3351, 0.9985], ["Si", 0.8307, 0.666, 0.0011], ["Si", 0.8306, 0.1639, 0.9978], ["C", 0.1659, 0.6698, 0.0133], ["C", 0.3332, 0.0027, 0.0136], ["C", 0.1656, 0.1662, 0.0131], ["C", 0.332, 0.5012, 0.0123], ["C", 0.4996, 0.8349, 0.0142], ["C", 0.4991, 0.3341, 0.0125], ["C", 0.6642, 0.665, 0.0136], ["C", 0.8295, 0.9994, 0.0133], ["C", 0.6694, 0.1705, 0.0131], ["C", 0.8329, 0.5005, 0.0134], ["C", 0.9992, 0.8343, 0.013], ["C", 0.9993, 0.3338, 0.0115], ["Si", 0.1665, 0.6672, 0.0537], ["Si", 0.3328, 0.0006, 0.0538], ["Si", 0.1667, 0.1668, 0.0534], ["Si", 0.3328, 0.4998, 0.0533], ["Si", 0.4999, 0.8335, 0.0542], ["Si", 0.4997, 0.3334, 0.0532], ["Si", 0.6661, 0.6661, 0.0539], ["Si", 0.8327, 0.0003, 0.0536], ["Si", 0.6679, 0.1679, 0.0535], ["Si", 0.8332, 0.4998, 0.0537], ["Si", 0.0002, 0.8336, 0.0536], ["Si", 0.9998, 0.3331, 0.0528], ["C", 0.1667, 0.5, 0.0672], ["C", 0.3333, 0.8333, 0.0672], ["C", 0.1667, 1.0, 0.0672], ["C", 0.3333, 0.3333, 0.0672], ["C", 0.5, 0.6667, 0.0672], ["C", 0.5, 0.1667, 0.0672], ["C", 0.6667, 0.5, 0.0672], ["C", 0.8333, 0.8333, 0.0672], ["C", 0.6667, 1.0, 0.0672], ["C", 0.8333, 0.3333, 0.0672], ["C", 0.0, 0.6667, 0.0672], ["C", 0.0, 0.1667, 0.0672], ["Si", 0.1667, 0.5, 0.1077], ["Si", 0.3333, 0.8333, 0.1077], ["Si", 0.1667, 1.0, 0.1077], ["Si", 0.3333, 0.3333, 0.1077], ["Si", 0.5, 0.6667, 0.1077], ["Si", 0.5, 0.1667, 0.1077], ["Si", 0.6667, 0.5, 0.1077], ["Si", 0.8333, 0.8333, 0.1077], ["Si", 0.6667, 1.0, 0.1077], ["Si", 0.8333, 0.3333, 0.1077], ["Si", 0.0, 0.6667, 0.1077], ["Si", 0.0, 0.1667, 0.1077], ["C", 0.1667, 0.6667, 0.1211], ["C", 0.3333, 0.0, 0.1211], ["C", 0.1667, 0.1667, 0.1211], ["C", 0.3333, 0.5, 0.1211], ["C", 0.5, 0.8333, 0.1211], ["C", 0.5, 0.3333, 0.1211], ["C", 0.6667, 0.6667, 0.1211], ["C", 0.8333, 0.0, 0.1211], ["C", 0.6667, 0.1667, 0.1211], ["C", 0.8333, 0.5, 0.1211], ["C", 0.0, 0.8333, 0.1211], ["C", 0.0, 0.3333, 0.1211], ["Si", 0.1667, 0.6667, 0.1615], ["Si", 0.3333, 0.0, 0.1615], ["Si", 0.1667, 0.1667, 0.1615], ["Si", 0.3333, 0.5, 0.1615], ["Si", 0.5, 0.8333, 0.1615], ["Si", 0.5, 0.3333, 0.1615], ["Si", 0.6667, 0.6667, 0.1615], ["Si", 0.8333, 0.0, 0.1615], ["Si", 0.6667, 0.1667, 0.1615], ["Si", 0.8333, 0.5, 0.1615], ["Si", 0.0, 0.8333, 0.1615], ["Si", 0.0, 0.3333, 0.1615], ["C", 1.0, 0.5, 0.1748], ["C", 0.1667, 0.8333, 0.1748], ["C", 0.0, 0.0, 0.1748], ["C", 0.1667, 0.3333, 0.1748], ["C", 0.3333, 0.6667, 0.1748], ["C", 0.3333, 0.1667, 0.1748], ["C", 0.5, 0.5, 0.1748], ["C", 0.6667, 0.8333, 0.1748], ["C", 0.5, 1.0, 0.1748], ["C", 0.6667, 0.3333, 0.1748], ["C", 0.8333, 0.6667, 0.1748], ["C", 0.8333, 0.1667, 0.1748], ["Si", 1.0, 0.5, 0.2153], ["Si", 0.1667, 0.8333, 0.2153], ["Si", 0.0, 0.0, 0.2153], ["Si", 0.1667, 0.3333, 0.2153], ["Si", 0.3333, 0.6667, 0.2153], ["Si", 0.3333, 0.1667, 0.2153], ["Si", 0.5, 0.5, 0.2153], ["Si", 0.6667, 0.8333, 0.2153], ["Si", 0.5, 1.0, 0.2153], ["Si", 0.6667, 0.3333, 0.2153], ["Si", 0.8333, 0.6667, 0.2153], ["Si", 0.8333, 0.1667, 0.2153], ["C", 0.1667, 0.6667, 0.2288], ["C", 0.3333, 0.0, 0.2288], ["C", 0.1667, 0.1667, 0.2288], ["C", 0.3333, 0.5, 0.2288], ["C", 0.5, 0.8333, 0.2288], ["C", 0.5, 0.3333, 0.2288], ["C", 0.6667, 0.6667, 0.2288], ["C", 0.8333, 0.0, 0.2288], ["C", 0.6667, 0.1667, 0.2288], ["C", 0.8333, 0.5, 0.2288], ["C", 0.0, 0.8333, 0.2288], ["C", 0.0, 0.3333, 0.2288], ["H", 0.1667, 0.6667, 0.2517], ["H", 0.3333, 0.0, 0.2517], ["H", 0.1667, 0.1667, 0.2517], ["H", 0.3333, 0.5, 0.2517], ["H", 0.5, 0.8333, 0.2517], ["H", 0.5, 0.3333, 0.2517], ["H", 0.6667, 0.6667, 0.2517], ["H", 0.8333, 0.0, 0.2517], ["H", 0.6667, 0.1667, 0.2517], ["H", 0.8333, 0.5, 0.2517], ["H", 0.0, 0.8333, 0.2517], ["H", 0.0, 0.3333, 0.2517], ["O", 0.7931, 0.6388, 0.7199], ["Nb", 0.5322, 0.919, 0.8831], ["Nb", 0.411, 0.1448, 0.8782], ["O", 0.6697, 0.3448, 0.9641], ["Y", 0.2782, 0.2519, 0.7135], ["O", 0.6592, 0.8355, 0.6212], ["O", 0.9426, 0.24, 0.7795], ["O", 0.8619, 0.3114, 0.8351], ["N", 0.7982, 0.4667, 0.6713], ["Y", 0.6513, 0.4705, 0.9315], ["N", 0.5502, 0.8641, 0.6804], ["O", 0.3155, 0.5403, 0.9112], ["O", 0.6613, 0.3261, 0.6189], ["O", 0.4895, 0.4091, 0.7332], ["Y", 0.9397, 0.1953, 0.867], ["Y", 0.8046, 0.9316, 0.9303], ["O", 0.6745, 0.2329, 0.7868], ["Nb", 0.2784, 0.2705, 0.8216], ["O", 0.1675, 0.3215, 0.9633], ["O", 0.5979, 0.5974, 0.6753], ["N", 0.8398, 0.189, 0.623], ["Nb", 0.6774, 0.4695, 0.6993], ["O", 0.8233, 0.4917, 0.7772], ["Nb", 0.4124, 0.4915, 0.7635], ["O", 0.3013, 0.9139, 0.6646], ["O", 0.9825, 0.4869, 0.6211], ["O", 0.653, 0.8155, 0.9657], ["O", 0.5221, 0.0627, 0.8561], ["O", 0.4348, 0.2445, 0.7812], ["Nb", 0.6183, 0.3599, 0.7641], ["O", 0.4313, 0.0053, 0.9062], ["Y", 0.4685, 0.8473, 0.7297], ["O", 0.0126, 0.008, 0.6226], ["O", 0.1759, 0.1315, 0.6721], ["O", 0.0661, 0.7876, 0.7754], ["O", 0.178, 0.7268, 0.9119], ["Nb", 0.2097, 0.6054, 0.887], ["O", 0.2887, 0.8739, 0.8136], ["O", 0.6404, 0.6709, 0.9176], ["O", 0.0634, 0.5442, 0.8012], ["O", 0.3983, 0.7384, 0.8664], ["Nb", 0.9458, 0.0723, 0.7935], ["Nb", 0.7647, 0.2829, 0.6467], ["N", 0.3996, 0.2141, 0.8398], ["Nb", 0.4763, 0.6506, 0.9373], ["O", 0.9831, 0.9987, 0.9653], ["Nb", 0.8846, 0.3618, 0.7981], ["Y", 0.0259, 0.7954, 0.8805], ["O", 0.2371, 0.3685, 0.7466], ["O", 0.4596, 0.6739, 0.7527], ["O", 0.9931, 0.1528, 0.9117], ["O", 0.1239, 0.6695, 0.8562], ["Y", 0.0069, 0.331, 0.9386], ["O", 0.4959, 0.4946, 0.6198], ["Nb", 0.2236, 0.9041, 0.75], ["Nb", 0.7323, 0.0596, 0.6906], ["N", 0.0004, 0.5236, 0.962], ["Y", 0.8351, 0.7051, 0.7641], ["O", 0.6691, 0.3264, 0.7266], ["Nb", 0.4307, 0.446, 0.658], ["Nb", 0.4453, 0.8794, 0.6492], ["O", 0.4704, 0.32, 0.6781], ["Nb", 0.1793, 0.9927, 0.6489], ["O", 0.3486, 0.7085, 0.6237], ["O", 0.8838, 0.5906, 0.9096], ["O", 0.8633, 0.0034, 0.6775], ["O", 0.8309, 0.6614, 0.9651], ["O", 0.2134, 0.039, 0.8872], ["N", 0.3473, 0.6977, 0.9635], ["O", 0.2379, 0.7899, 0.7229], ["O", 0.9809, 0.7836, 0.8332], ["N", 0.1768, 0.8436, 0.9614], ["O", 0.0074, 0.8414, 0.6658], ["Y", 0.0332, 0.2123, 0.6526], ["O", 0.3573, 0.4534, 0.8032], ["O", 0.3129, 0.1362, 0.6207], ["O", 0.8384, 0.6721, 0.6216], ["O", 0.513, 0.0071, 0.618], ["O", 0.8723, 0.0407, 0.8287], ["O", 0.7323, 0.9951, 0.8833], ["O", 0.4997, 0.509, 0.9635], ["O", 0.8856, 0.2605, 0.679], ["Y", 0.9995, 0.6466, 0.6506], ["N", 0.5112, 0.8338, 0.9204], ["O", 0.266, 0.4102, 0.6774], ["O", 0.848, 0.9122, 0.7711], ["O", 0.6901, 0.0314, 0.7283], ["O", 0.4987, 0.0076, 0.9671], ["O", 0.0471, 0.422, 0.8894], ["O", 0.4157, 0.9776, 0.7615], ["O", 0.3273, 0.1645, 0.9638], ["O", 0.1567, 0.2769, 0.8478], ["O", 0.1945, 0.0387, 0.7319], ["Nb", 0.3625, 0.867, 0.9434], ["O", 0.617, 0.5383, 0.7763], ["Y", 0.1545, 0.0958, 0.9335], ["Y", 0.7797, 0.7998, 0.6535], ["Y", 0.4707, 0.0913, 0.8093], ["O", 0.5031, 0.3092, 0.8995], ["O", 0.613, 0.1229, 0.6672], ["O", 0.1513, 0.8306, 0.6192], ["O", 0.1416, 0.1181, 0.7968], ["Nb", 0.1047, 0.7272, 0.8172], ["Nb", 0.994, 0.6775, 0.9438], ["O", 0.8315, 0.1556, 0.9626], ["O", 0.1902, 0.3425, 0.6208], ["O", 0.9733, 0.8717, 0.9178]]}, "structure_after_r2scan": {"lattice_angstrom": [[9.228, 5.328, 0.0], [-9.228, 5.328, 0.0], [0.0, 0.0, 46.778]], "sites_fractional": [["Si", 0.9968, 0.4941, 0.5858], ["Si", 0.1643, 0.8321, 0.5842], ["Si", 0.0022, 0.0015, 0.5868], ["Si", 0.1706, 0.3364, 0.5863], ["Si", 0.3361, 0.6741, 0.5876], ["Si", 0.3305, 0.1624, 0.5857], ["Si", 0.4998, 0.5002, 0.5855], ["Si", 0.6658, 0.8345, 0.5866], ["Si", 0.5032, 0.0027, 0.583], ["Si", 0.6656, 0.3328, 0.5845], ["Si", 0.8344, 0.6663, 0.5864], ["Si", 0.8356, 0.1688, 0.5861], ["C", 0.1656, 0.6645, 0.5734], ["C", 0.333, 0.9986, 0.5717], ["C", 0.1672, 0.1672, 0.5726], ["C", 0.3357, 0.5059, 0.5734], ["C", 0.5009, 0.8341, 0.572], ["C", 0.4974, 0.3315, 0.5728], ["C", 0.6675, 0.6672, 0.5732], ["C", 0.8344, 0.0002, 0.5735], ["C", 0.6694, 0.169, 0.5713], ["C", 0.8331, 0.5001, 0.5723], ["C", 0.9988, 0.8343, 0.5723], ["C", 0.0025, 0.3332, 0.5721], ["Si", 0.1666, 0.6657, 0.5324], ["Si", 0.3329, 0.9998, 0.5316], ["Si", 0.1663, 0.1664, 0.5323], ["Si", 0.3337, 0.5017, 0.5325], ["Si", 0.4999, 0.8326, 0.5319], ["Si", 0.4991, 0.3327, 0.5321], ["Si", 0.667, 0.6669, 0.5324], ["Si", 0.8338, 0.0001, 0.5326], ["Si", 0.6677, 0.1673, 0.5315], ["Si", 0.8333, 0.5001, 0.532], ["Si", 0.9992, 0.8336, 0.5321], ["Si", 0.0003, 0.3331, 0.5321], ["C", 0.1667, 0.5, 0.5187], ["C", 0.3333, 0.8333, 0.5187], ["C", 0.1667, 1.0, 0.5187], ["C", 0.3333, 0.3333, 0.5187], ["C", 0.5, 0.6667, 0.5187], ["C", 0.5, 0.1667, 0.5187], ["C", 0.6667, 0.5, 0.5187], ["C", 0.8333, 0.8333, 0.5187], ["C", 0.6667, 1.0, 0.5187], ["C", 0.8333, 0.3333, 0.5187], ["C", 0.0, 0.6667, 0.5187], ["C", 0.0, 0.1667, 0.5187], ["Si", 0.1667, 0.5, 0.4782], ["Si", 0.3333, 0.8333, 0.4782], ["Si", 0.1667, 1.0, 0.4782], ["Si", 0.3333, 0.3333, 0.4782], ["Si", 0.5, 0.6667, 0.4782], ["Si", 0.5, 0.1667, 0.4782], ["Si", 0.6667, 0.5, 0.4782], ["Si", 0.8333, 0.8333, 0.4782], ["Si", 0.6667, 1.0, 0.4782], ["Si", 0.8333, 0.3333, 0.4782], ["Si", 0.0, 0.6667, 0.4782], ["Si", 0.0, 0.1667, 0.4782], ["C", 0.1667, 0.6667, 0.4647], ["C", 0.3333, 0.0, 0.4647], ["C", 0.1667, 0.1667, 0.4647], ["C", 0.3333, 0.5, 0.4647], ["C", 0.5, 0.8333, 0.4647], ["C", 0.5, 0.3333, 0.4647], ["C", 0.6667, 0.6667, 0.4647], ["C", 0.8333, 0.0, 0.4647], ["C", 0.6667, 0.1667, 0.4647], ["C", 0.8333, 0.5, 0.4647], ["C", 0.0, 0.8333, 0.4647], ["C", 0.0, 0.3333, 0.4647], ["Si", 0.1667, 0.6667, 0.4243], ["Si", 0.3333, 0.0, 0.4243], ["Si", 0.1667, 0.1667, 0.4243], ["Si", 0.3333, 0.5, 0.4243], ["Si", 0.5, 0.8333, 0.4243], ["Si", 0.5, 0.3333, 0.4243], ["Si", 0.6667, 0.6667, 0.4243], ["Si", 0.8333, 0.0, 0.4243], ["Si", 0.6667, 0.1667, 0.4243], ["Si", 0.8333, 0.5, 0.4243], ["Si", 0.0, 0.8333, 0.4243], ["Si", 0.0, 0.3333, 0.4243], ["C", 1.0, 0.5, 0.411], ["C", 0.1667, 0.8333, 0.411], ["C", 0.0, 0.0, 0.411], ["C", 0.1667, 0.3333, 0.411], ["C", 0.3333, 0.6667, 0.411], ["C", 0.3333, 0.1667, 0.411], ["C", 0.5, 0.5, 0.411], ["C", 0.6667, 0.8333, 0.411], ["C", 0.5, 1.0, 0.411], ["C", 0.6667, 0.3333, 0.411], ["C", 0.8333, 0.6667, 0.411], ["C", 0.8333, 0.1667, 0.411], ["Si", 1.0, 0.5, 0.3705], ["Si", 0.1667, 0.8333, 0.3705], ["Si", 0.0, 0.0, 0.3705], ["Si", 0.1667, 0.3333, 0.3705], ["Si", 0.3333, 0.6667, 0.3705], ["Si", 0.3333, 0.1667, 0.3705], ["Si", 0.5, 0.5, 0.3705], ["Si", 0.6667, 0.8333, 0.3705], ["Si", 0.5, 1.0, 0.3705], ["Si", 0.6667, 0.3333, 0.3705], ["Si", 0.8333, 0.6667, 0.3705], ["Si", 0.8333, 0.1667, 0.3705], ["C", 0.1667, 0.6667, 0.3571], ["C", 0.3333, 0.0, 0.3571], ["C", 0.1667, 0.1667, 0.3571], ["C", 0.3333, 0.5, 0.3571], ["C", 0.5, 0.8333, 0.3571], ["C", 0.5, 0.3333, 0.3571], ["C", 0.6667, 0.6667, 0.3571], ["C", 0.8333, 0.0, 0.3571], ["C", 0.6667, 0.1667, 0.3571], ["C", 0.8333, 0.5, 0.3571], ["C", 0.0, 0.8333, 0.3571], ["C", 0.0, 0.3333, 0.3571], ["H", 0.1667, 0.6667, 0.3342], ["H", 0.3333, 0.0, 0.3342], ["H", 0.1667, 0.1667, 0.3342], ["H", 0.3333, 0.5, 0.3342], ["H", 0.5, 0.8333, 0.3342], ["H", 0.5, 0.3333, 0.3342], ["H", 0.6667, 0.6667, 0.3342], ["H", 0.8333, 0.0, 0.3342], ["H", 0.6667, 0.1667, 0.3342], ["H", 0.8333, 0.5, 0.3342], ["H", 0.0, 0.8333, 0.3342], ["H", 0.0, 0.3333, 0.3342], ["Si", 0.9997, 0.5003, 0.0001], ["Si", 0.1686, 0.8355, 0.9998], ["Si", 0.9965, 0.999, 0.9999], ["Si", 0.1671, 0.3302, 0.9992], ["Si", 0.3331, 0.6688, 0.0008], ["Si", 0.3318, 0.1657, 0.9987], ["Si", 0.4987, 0.4977, 0.0002], ["Si", 0.6642, 0.8297, 0.0007], ["Si", 0.5011, 0.0021, 0.0025], ["Si", 0.6661, 0.333, 0.9991], ["Si", 0.832, 0.664, 0.0013], ["Si", 0.8308, 0.1625, 0.9983], ["C", 0.166, 0.6673, 0.0135], ["C", 0.333, 0.0008, 0.0137], ["C", 0.1652, 0.1645, 0.0132], ["C", 0.3327, 0.4998, 0.0128], ["C", 0.5004, 0.8338, 0.0143], ["C", 0.4986, 0.3319, 0.0128], ["C", 0.6655, 0.6638, 0.0137], ["C", 0.8303, 0.9977, 0.0133], ["C", 0.6685, 0.168, 0.0131], ["C", 0.8327, 0.4985, 0.0137], ["C", 0.9998, 0.8329, 0.013], ["C", 0.9992, 0.3317, 0.0122], ["Si", 0.1665, 0.6669, 0.0538], ["Si", 0.3326, 0.0001, 0.0539], ["Si", 0.1664, 0.1663, 0.0535], ["Si", 0.333, 0.4996, 0.0535], ["Si", 0.5001, 0.8333, 0.0542], ["Si", 0.4995, 0.3329, 0.0534], ["Si", 0.6665, 0.6658, 0.054], ["Si", 0.8327, 0.9998, 0.0536], ["Si", 0.6675, 0.1673, 0.0536], ["Si", 0.8331, 0.4994, 0.0538], ["Si", 0.0004, 0.8334, 0.0537], ["Si", 0.9996, 0.3327, 0.0532], ["C", 0.1667, 0.5, 0.0672], ["C", 0.3333, 0.8333, 0.0672], ["C", 0.1667, 1.0, 0.0672], ["C", 0.3333, 0.3333, 0.0672], ["C", 0.5, 0.6667, 0.0672], ["C", 0.5, 0.1667, 0.0672], ["C", 0.6667, 0.5, 0.0672], ["C", 0.8333, 0.8333, 0.0672], ["C", 0.6667, 1.0, 0.0672], ["C", 0.8333, 0.3333, 0.0672], ["C", 0.0, 0.6667, 0.0672], ["C", 0.0, 0.1667, 0.0672], ["Si", 0.1667, 0.5, 0.1077], ["Si", 0.3333, 0.8333, 0.1077], ["Si", 0.1667, 1.0, 0.1077], ["Si", 0.3333, 0.3333, 0.1077], ["Si", 0.5, 0.6667, 0.1077], ["Si", 0.5, 0.1667, 0.1077], ["Si", 0.6667, 0.5, 0.1077], ["Si", 0.8333, 0.8333, 0.1077], ["Si", 0.6667, 1.0, 0.1077], ["Si", 0.8333, 0.3333, 0.1077], ["Si", 0.0, 0.6667, 0.1077], ["Si", 0.0, 0.1667, 0.1077], ["C", 0.1667, 0.6667, 0.1211], ["C", 0.3333, 0.0, 0.1211], ["C", 0.1667, 0.1667, 0.1211], ["C", 0.3333, 0.5, 0.1211], ["C", 0.5, 0.8333, 0.1211], ["C", 0.5, 0.3333, 0.1211], ["C", 0.6667, 0.6667, 0.1211], ["C", 0.8333, 0.0, 0.1211], ["C", 0.6667, 0.1667, 0.1211], ["C", 0.8333, 0.5, 0.1211], ["C", 0.0, 0.8333, 0.1211], ["C", 0.0, 0.3333, 0.1211], ["Si", 0.1667, 0.6667, 0.1615], ["Si", 0.3333, 0.0, 0.1615], ["Si", 0.1667, 0.1667, 0.1615], ["Si", 0.3333, 0.5, 0.1615], ["Si", 0.5, 0.8333, 0.1615], ["Si", 0.5, 0.3333, 0.1615], ["Si", 0.6667, 0.6667, 0.1615], ["Si", 0.8333, 0.0, 0.1615], ["Si", 0.6667, 0.1667, 0.1615], ["Si", 0.8333, 0.5, 0.1615], ["Si", 0.0, 0.8333, 0.1615], ["Si", 0.0, 0.3333, 0.1615], ["C", 1.0, 0.5, 0.1748], ["C", 0.1667, 0.8333, 0.1748], ["C", 0.0, 0.0, 0.1748], ["C", 0.1667, 0.3333, 0.1748], ["C", 0.3333, 0.6667, 0.1748], ["C", 0.3333, 0.1667, 0.1748], ["C", 0.5, 0.5, 0.1748], ["C", 0.6667, 0.8333, 0.1748], ["C", 0.5, 1.0, 0.1748], ["C", 0.6667, 0.3333, 0.1748], ["C", 0.8333, 0.6667, 0.1748], ["C", 0.8333, 0.1667, 0.1748], ["Si", 1.0, 0.5, 0.2153], ["Si", 0.1667, 0.8333, 0.2153], ["Si", 0.0, 0.0, 0.2153], ["Si", 0.1667, 0.3333, 0.2153], ["Si", 0.3333, 0.6667, 0.2153], ["Si", 0.3333, 0.1667, 0.2153], ["Si", 0.5, 0.5, 0.2153], ["Si", 0.6667, 0.8333, 0.2153], ["Si", 0.5, 1.0, 0.2153], ["Si", 0.6667, 0.3333, 0.2153], ["Si", 0.8333, 0.6667, 0.2153], ["Si", 0.8333, 0.1667, 0.2153], ["C", 0.1667, 0.6667, 0.2288], ["C", 0.3333, 0.0, 0.2288], ["C", 0.1667, 0.1667, 0.2288], ["C", 0.3333, 0.5, 0.2288], ["C", 0.5, 0.8333, 0.2288], ["C", 0.5, 0.3333, 0.2288], ["C", 0.6667, 0.6667, 0.2288], ["C", 0.8333, 0.0, 0.2288], ["C", 0.6667, 0.1667, 0.2288], ["C", 0.8333, 0.5, 0.2288], ["C", 0.0, 0.8333, 0.2288], ["C", 0.0, 0.3333, 0.2288], ["H", 0.1667, 0.6667, 0.2517], ["H", 0.3333, 0.0, 0.2517], ["H", 0.1667, 0.1667, 0.2517], ["H", 0.3333, 0.5, 0.2517], ["H", 0.5, 0.8333, 0.2517], ["H", 0.5, 0.3333, 0.2517], ["H", 0.6667, 0.6667, 0.2517], ["H", 0.8333, 0.0, 0.2517], ["H", 0.6667, 0.1667, 0.2517], ["H", 0.8333, 0.5, 0.2517], ["H", 0.0, 0.8333, 0.2517], ["H", 0.0, 0.3333, 0.2517], ["O", 0.8072, 0.6254, 0.7241], ["Nb", 0.5354, 0.904, 0.8828], ["Nb", 0.4099, 0.1271, 0.8785], ["O", 0.6687, 0.3408, 0.9647], ["Y", 0.2944, 0.2424, 0.713], ["O", 0.6588, 0.8345, 0.6215], ["O", 0.9523, 0.22, 0.7822], ["O", 0.8621, 0.2911, 0.8363], ["N", 0.8154, 0.4639, 0.6732], ["Y", 0.6467, 0.4601, 0.9317], ["N", 0.5562, 0.8587, 0.6804], ["O", 0.3155, 0.5301, 0.9124], ["O", 0.6658, 0.3268, 0.6197], ["O", 0.5028, 0.3983, 0.7344], ["Y", 0.9477, 0.1788, 0.8675], ["Y", 0.807, 0.916, 0.9302], ["O", 0.6819, 0.2149, 0.7873], ["Nb", 0.2857, 0.2515, 0.8201], ["O", 0.1684, 0.3249, 0.9642], ["O", 0.6235, 0.5978, 0.6772], ["N", 0.8413, 0.1827, 0.6228], ["Nb", 0.6955, 0.465, 0.7009], ["O", 0.8298, 0.4746, 0.7806], ["Nb", 0.4231, 0.4773, 0.7641], ["O", 0.3112, 0.9162, 0.6644], ["O", 0.9807, 0.4805, 0.6209], ["O", 0.654, 0.8115, 0.9659], ["O", 0.5277, 0.0511, 0.8569], ["O", 0.4434, 0.2304, 0.7822], ["Nb", 0.6284, 0.3459, 0.7651], ["O", 0.4279, 0.9857, 0.9056], ["Y", 0.482, 0.8322, 0.7292], ["O", 0.0102, 0.003, 0.6229], ["O", 0.1838, 0.128, 0.6725], ["O", 0.0801, 0.7678, 0.775], ["O", 0.175, 0.7089, 0.9122], ["Nb", 0.212, 0.5915, 0.887], ["O", 0.2942, 0.8572, 0.8166], ["O", 0.6414, 0.6612, 0.9185], ["O", 0.071, 0.5227, 0.8029], ["O", 0.3986, 0.7227, 0.8666], ["Nb", 0.9532, 0.0507, 0.7954], ["Nb", 0.7736, 0.2811, 0.6459], ["N", 0.4037, 0.1979, 0.8401], ["Nb", 0.4773, 0.6458, 0.9382], ["O", 0.9856, 0.9944, 0.9651], ["Nb", 0.8908, 0.342, 0.7995], ["Y", 0.0196, 0.7736, 0.8797], ["O", 0.2486, 0.3506, 0.7475], ["O", 0.4701, 0.6601, 0.7538], ["O", 0.9973, 0.1401, 0.9121], ["O", 0.1209, 0.652, 0.8568], ["Y", 0.0072, 0.3218, 0.9386], ["O", 0.499, 0.495, 0.6207], ["Nb", 0.2334, 0.8859, 0.7486], ["Nb", 0.7368, 0.056, 0.6902], ["N", 0.9997, 0.5152, 0.9627], ["Y", 0.8447, 0.6899, 0.7678], ["O", 0.6816, 0.3153, 0.728], ["Nb", 0.4563, 0.4486, 0.6596], ["Nb", 0.4549, 0.8797, 0.6484], ["O", 0.4904, 0.3168, 0.6795], ["Nb", 0.1872, 0.9897, 0.6486], ["O", 0.3496, 0.7095, 0.6236], ["O", 0.88, 0.5738, 0.9097], ["O", 0.8673, 0.9977, 0.6779], ["O", 0.8367, 0.6588, 0.9653], ["O", 0.2115, 0.0176, 0.8862], ["N", 0.3476, 0.6919, 0.9639], ["O", 0.2533, 0.7759, 0.7214], ["O", 0.9778, 0.7572, 0.8313], ["N", 0.1765, 0.836, 0.9615], ["O", 0.0154, 0.839, 0.6659], ["Y", 0.0378, 0.2042, 0.6521], ["O", 0.3677, 0.4389, 0.8038], ["O", 0.3149, 0.1374, 0.6208], ["O", 0.8422, 0.6688, 0.6217], ["O", 0.5164, 0.01, 0.6179], ["O", 0.8819, 0.0157, 0.8308], ["O", 0.7357, 0.981, 0.8836], ["O", 0.501, 0.5059, 0.9643], ["O", 0.8937, 0.2557, 0.6782], ["Y", 0.0063, 0.6444, 0.6496], ["N", 0.5141, 0.8264, 0.9205], ["O", 0.2947, 0.4138, 0.6791], ["O", 0.8467, 0.8919, 0.7735], ["O", 0.6959, 0.0267, 0.728], ["O", 0.4921, 0.9997, 0.967], ["O", 0.0515, 0.4063, 0.8891], ["O", 0.4187, 0.9537, 0.7629], ["O", 0.3246, 0.1601, 0.9642], ["O", 0.1597, 0.2545, 0.8458], ["O", 0.2136, 0.0286, 0.7316], ["Nb", 0.3601, 0.8588, 0.9433], ["O", 0.6252, 0.5207, 0.7785], ["Y", 0.1563, 0.0804, 0.933], ["Y", 0.79, 0.8024, 0.6521], ["Y", 0.4775, 0.0739, 0.8098], ["O", 0.4919, 0.2866, 0.9013], ["O", 0.6201, 0.1188, 0.6666], ["O", 0.1548, 0.8302, 0.6192], ["O", 0.1472, 0.0894, 0.7971], ["Nb", 0.1103, 0.7085, 0.817], ["Nb", 0.9935, 0.6642, 0.9435], ["O", 0.8333, 0.1562, 0.9633], ["O", 0.1814, 0.341, 0.6206], ["O", 0.9745, 0.8564, 0.9172]]}, "definitions": "The barrier for holes is the channel's valence edge less the insulator's, and that for electrons is the insulator's conduction edge less the channel's. By our own rule, the glass's valence edge passes over one filled level for every 20 anions, which in oxides usually puts it 0.2 to 0.7 eV under the highest, and with nitrogen can put it further. Its conduction edge passes over up to as many empty levels that are spread over fewer than ten atoms.", "run_times": ["r²SCAN and HSE06 on the channel's crystal (8 atoms): 8 s on 16 vCPUs (Intel Xeon).", "melt, quench and vibrations of the glass with PET-MAD, 6 runs (105 atoms): 1,678 to 1,770 s each on 4 vCPUs (AMD EPYC).", "r²SCAN relaxation of the glass in the DFT code, 6 runs (105 atoms): 185 to 627 s each on 16 vCPUs (AMD EPYC, Intel Xeon).", "levels of the glass in the DFT code, once with HSE06 and twice with dielectric-dependent PBE0, 6 runs (105 atoms): 272 to 821 s each on 16 vCPUs (AMD EPYC, Intel Xeon).", "melt and quench of the insulator on the channel with PET-MAD, 10 runs (275 atoms): 678 to 1,442 s each on 16 vCPUs (AMD EPYC, Intel Xeon).", "r²SCAN relaxation of the stack in the DFT code, 10 runs (371 atoms): 176 to 492 s each on 16 vCPUs (AMD EPYC, Intel Xeon)."]}